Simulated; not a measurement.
{"formula": "CsFeF4", "space_group": "Pmma", "property": "electric field gradients and quadrupole couplings", "method": {"name": "r²SCAN+U (U = 2.5 eV on Fe)", "program": "dft", "known_error": "In our tests on 74 crystals, none a known magnet or with a U, 83 quadrupole couplings lay typically 10% from the measured ones, but small ones can be far off, and in four salts with nearly degenerate d orbitals Fe's Mössbauer splittings were mostly 1.6 to 3 times too large."}, "notes": ["The gradients are for atoms at rest. Vzz is the tensor's principal value of largest size. A coupling is the size of eQVzz/h, for the isotope's tabulated quadrupole moment Q (Stone, IAEA, INDC(NDS)-0833, 2021). A site's number counts its element's sites in the structure's order.", "The gradients are those of the magnetic state, whose order, uneven filling of the orbitals or slight distortion can give a site a gradient or an asymmetry that the structure's symmetry forbids. Where it makes a site's atoms differ, the largest is given. An NQR line leaves out the hyperfine field of that order, which would split it.", "The remaining notes are on the crystal's structure and ground state.", "In our tests on five chlorides and bromides, the gap in r²SCAN with a U was up to 1.5 eV too narrow. We have tested no fluoride, whose gap may be several eV too narrow.", "r²SCAN+U can choose the wrong magnetic order, or give one to a crystal that really has none."], "caution": "Some of these results are doubtful; see the notes after them.", "structure": {"cell": {"a": 7.799, "b": 3.939, "c": 6.527}, "sites": [["Cs", "2e", 0.25, 0, 0.4619], ["Fe", "2b", 0, 0.5, 0], ["F", "2a", 0, 0, 0], ["F", "2f", 0.25, 0.5, 0.0527], ["F", "4j", 0.0335, 0.5, 0.7148]], "relaxed_in": "r²SCAN+U (U = 2.5 eV on Fe)", "starting_structure": "a calculated one from the Materials Cloud three-dimensional crystals database, as copied in the data set Massive Atomic Diversity"}, "values": {"sites": {"Cs": {"Vzz_1e21_V_per_m2": -1.12, "asymmetry": 0.93, "Vzz_axis": "along b", "isotope": "133Cs", "quadrupole_coupling_size_MHz": 0.093, "highest_NQR_line_MHz": 0.018}, "Fe": {"Vzz_1e21_V_per_m2": -8.0, "asymmetry": 0.06}, "F1": {"Vzz_1e21_V_per_m2": 11.7, "asymmetry": 0.11}, "F2": {"Vzz_1e21_V_per_m2": 11.0, "asymmetry": 0.02}, "F3": {"Vzz_1e21_V_per_m2": 6.2, "asymmetry": 0.03}}}, "ground_state": {"method": "r²SCAN+U", "program": "dft", "energy_above_hull_meV_per_atom": 0, "magnetic_order": "antiferromagnetic"}, "notes_on_the_results": {"notes": ["Where the asymmetry is near 1, Vzz's sign and axis say little.", "The remaining notes are on the crystal's structure and ground state.", "The crystal's relaxation began in space group Pbcm with 24 atoms in the primitive cell, and ended within 0.03 Å of the higher symmetry of space group Pmma."]}, "run_times": {"this_property": ["r²SCAN+U single point with electric field gradients (48 atoms, 75 k-points, spin-polarised): 48 s on 16 vCPUs (AMD EPYC)."]}}